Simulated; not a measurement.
{"property": "core-level binding energies and their shifts (XPS)", "surface": "AlN(10-10), with one OH on each top Al and one H on each top N", "species": "SiCl4 (silicon tetrachloride), adsorbed whole. Its Si is bonded to 2 O of the surface. It accepts 4 hydrogen bonds.", "structure_from": "r²SCAN+rVV10 in our DFT code relaxed it, after a search with a learned potential. It's the lowest structure found in which the adsorbate stays whole, but the search also met a lower product of a reaction. In that functional it lies at -0.62 eV from the clean slab and the free adsorbate.", "series": ["Core levels after adsorption of the chlorosilanes on AlN(10-10), with one OH on each top Al and one H on each top N, changing the number of Cl", "Core levels after adsorption of the compounds MCl4 on AlN(10-10), with one OH on each top Al and one H on each top N, changing the central atom M", "Core levels after adsorption of SiCl4 on AlN(10-10), changing how the surface is ended"], "slab": "The slab was cut from the bulk crystal, with 4 bilayers and the same ending on its back. That and the lowest 2 bilayers are held. The best arrangements from annealing with the learned potential PET-MAD-S were at most 0.01 eV lower in DFT. Here its cell has 48 Al, 48 N, 12 O, 24 H, Si and 4 Cl in all, on 0.93 nm², which makes 1.08 of the added species per nm². The clean face is metastable, as a rearranged form of a slab of 132 atoms lies about 1.3 eV lower in r²SCAN+rVV10.", "definition": "A binding energy is the energy that takes one electron out of that atom's core shell, with the other electrons relaxed and the nuclei held, as in the main line of an X-ray photoelectron spectrum (XPS). It counts from the clean face's vacuum level, with the substrate's own lines held where they are on the clean face, as spectra are aligned in practice. A measured spectrum counts from the sample's Fermi level, and so lies several eV lower, so it's the distances between the lines here, the substrate's included, that compare with one. A shift is this line less the other, so that a positive one is a higher binding energy. Its initial-state part is the change in the depth of the shell's Kohn–Sham level without a hole, and its final-state part is the rest, which is negative where the hole is better screened. Satellites, multiplets and vibrations are left out.", "method": "Plane-wave PAW DFT in VASP 6.6.1, in r²SCAN, HSE06 and PBEsol, all on that one structure, with a cutoff of 450 eV, real-space projectors, Gaussian smearing of 0.05 eV, the Γ point, and the Coulomb kernel cut off across the vacuum. The PAW files are Al_GW, N_GW, O, H, Si_GW and Cl_GW. Each energy is the difference of two self-consistent total energies, with and without the hole (ΔSCF). The hole is spherical and has no spin, and the rest of the core is frozen. The runs have no spin. The electron leaves the slab. Our own classical correction turns the thin slab, with a hole in every cell, into a thick solid with one hole. It treats the hole as a charge in a layered dielectric (after Komsa and Pasquarello, Phys. Rev. Lett. 110, 095505, 2013), whose permittivity is the slab's own answer to a field in r²SCAN. With a hole the bands' fillings are held, with few or no empty bands, so VASP's warnings of too few bands and of their order are expected. The energy is minimised until a step gains under 3 meV, or for at most 16 steps (twice, if those still gain over 30), in PBEsol from the ground state's orbitals, and then in each other functional from the last one's. That aims at the state which grows out of the ground state, though where the hole pulls an empty level down, electrons can drift into it. Charges are Bader's, from critic2, and count the hole's own. They're only a rough guide to a shift, since a hole makes its atom's basin swell, and the border between two atoms of one element moves easily. So a species' gain of Bader electrons overstates what the hole draws from the slab, most of all where its atom is bonded to the surface. A bond here is a distance within about 0.4 Å of the sum of two covalent radii.", "scale": "The calculation gives only differences, so each functional is made to match one measured line of each element, which no shift depends on: Si 2p3/2 at 107.1 eV in SiH4 gas (our estimate from the 107.3 eV that Ozaki et al., 2016 give for Si 2p, which we take for the doublet's centre); Cl 2p3/2 at 207.39 eV in HCl gas (as given by Beach, 1985); O 1s at 539.9 eV in H2O gas (as given by Ozaki et al., 2016); Al 2p3/2 at 72.7 eV from the Fermi level in aluminium (as given by Preobrajenski et al., 2021), with HSE06 made to match r²SCAN on AlCl3 gas instead; N 1s at 405.52 eV in NH3 gas (as given by Jana and Herbert, 2023). ", "known_errors": "Our lab check was on OH, water and small molecules on oxides, half of them on TiO₂. r²SCAN missed 14 measured shifts between two lines of one element in one sample by 0.30 eV on average, or 11% of their mean size (HSE06 by 0.31 eV and PBEsol by 0.29 eV), and by 1.1 at most, and had the right sign in 14 of the 14 of 0.2 eV or more. It missed 4 distances between lines of unlike elements by 0.34 eV on average, or 0.16% (HSE06 by 0.26 eV and PBEsol by 0.53 eV), and by 0.5 at most. That met our own marks. It had no case like this one, with such a species on this sort of substrate, so these values' errors may be larger. The scale of Al is set in a metallic crystal, and carries over to other materials less well. On such scales r²SCAN's binding energies of gases were off from measurements by -0.1 to +0.1 eV for Sn, -1.2 to -0.3 eV for Ti, -1.1 to -0.3 eV for Cr, +0.3 to +0.4 eV for Fe and +0.2 to +0.9 eV for Co (at most 0.3%), and no other element was tested. A distance between such a line and another element's has that error too, and shifts between like compounds should be surer. On the molecules by which we chose the PAW files, r²SCAN's shifts differed on average from those of all-electron PySCF, whose whole core relaxes, by 0.18 eV for Si (7%; 6 molecules; 0.11 eV in the final-state part alone), 0.09 eV for Cl (3%; 7 molecules; 0.03 eV in the final-state part alone), 0.03 eV for O (2%; 8 molecules; 0.05 eV in the final-state part alone), 0.15 eV for Al (6%; 6 molecules; 0.09 eV in the final-state part alone) and 0.04 eV for N (1%; 8 molecules; 0.02 eV in the final-state part alone). In tests on a few insulators and semiconductors, a line moved by 0.03 eV on average and 0.16 at most with the holes twice as far apart, at the same coverage (21 holes, in PBEsol); by 0.03 eV on average and 0.10 at most with a thicker slab (9 holes, in PBEsol); by 0.01 eV on average and 0.08 at most with a finer k-mesh (15 holes, in PBEsol); by 0.03 eV on average and 0.13 at most with a cutoff of 600 eV and exact projectors (9 holes, in r²SCAN). Between our thin slabs of one compound, the distance of the substrate's own lines from each other varies by up to about 0.4 eV (0.7 in SrTiO₃). No shift of a surface species from a free molecule was checked against measurements, and such a one also has the error of the face's vacuum level. The lines are for this coverage, and include the field of the species in the other cells. In three PBEsol tests outside metals, a quarter of the coverage moved a line by 0.14 to 0.37 eV, or 14 to 27% of the species' change to the vacuum level. A line also depends on its structure: bonds 0.02 Å shorter moved one molecule's Hf 4f by 0.22 eV.", "substrate": {"about": "Its own lines are of a hole on one atom near the clean slab's middle, which is only 6 Å under its outermost atoms, moved by their initial-state shifts to the mean of that element's atoms there.", "binding_energy_eV": {"Al 2p3/2": {"r²SCAN": 78.35, "HSE06": 78.31, "PBEsol": 78.13}, "N 1s": {"r²SCAN": 401.78, "HSE06": 401.89, "PBEsol": 401.87}}, "electronic_permittivity_in_the_slab's_middle_in_r²SCAN": 4.1, "change_of_the_vacuum_level_from_the_clean_face's_in_r²SCAN_eV": 1.6}, "lines": [{"line": "Si 2p3/2", "atom": "Si1", "which_is": "Si in SiCl4, bonded to 4 Cl, and to 2 O of the surface", "atoms_like_it_with_itself": 1, "bond_lengths_ang": {"Cl": [2.13, 2.13, 2.2, 2.29], "surface O": [1.89, 1.89]}, "height_over_the_clean_face's_outermost_heavy_atom_ang": 1.4, "binding_energy_eV": {"r²SCAN": 108.05, "HSE06": 108.15, "PBEsol": 107.76}, "shifts": [{"from": "free SiCl4's Si bonded to 4 Cl", "eV": {"r²SCAN": -2.15, "HSE06": -2.13, "PBEsol": -2.22}, "initial-state_part_in_r²SCAN_eV": -0.87, "final-state_part_in_r²SCAN_eV": -1.28}], "in_r²SCAN": {"bader_charge_without_and_with_the_hole_e": [2.96, 2.33], "species'_gain_of_bader_electrons_with_the_hole": 0.34, "correction_for_the_hole's_images_already_included_eV": 4.12}}, {"line": "Cl 2p3/2", "atom": "Cl2", "which_is": "Cl in SiCl4, bonded to Si", "atoms_like_it_with_itself": 4, "bond_lengths_ang": {"Si": [2.13]}, "height_over_the_clean_face's_outermost_heavy_atom_ang": 2.8, "binding_energy_eV": {"r²SCAN": 203.16, "HSE06": 203.15, "PBEsol": 203.17}, "shifts": [{"from": "free SiCl4's Cl bonded to Si", "eV": {"r²SCAN": -3.56, "HSE06": -3.57, "PBEsol": -3.52}, "initial-state_part_in_r²SCAN_eV": -2.4, "final-state_part_in_r²SCAN_eV": -1.16}], "in_r²SCAN": {"bader_charge_without_and_with_the_hole_e": [-0.73, 0.03], "species'_gain_of_bader_electrons_with_the_hole": 0.12, "range_of_the_like_atoms'_initial-state_shifts_from_this_one_eV": [0.0, 0.18], "correction_for_the_hole's_images_already_included_eV": 4.27}}, {"line": "O 1s", "atom": "O3", "which_is": "surface O bonded to H and Al, and to Si of the species", "atoms_like_it_with_itself": 2, "bond_lengths_ang": {"H": [0.98], "Al": [1.8], "species Si": [1.89]}, "hydrogen_bonds": ["donated to O, 2.13 Å from the H"], "height_over_the_clean_face's_outermost_heavy_atom_ang": 0.0, "binding_energy_eV": {"r²SCAN": 537.65, "HSE06": 537.62, "PBEsol": 537.54}, "in_r²SCAN": {"bader_charge_without_and_with_the_hole_e": [-1.54, -0.95], "correction_for_the_hole's_images_already_included_eV": 3.93}}], "agreement_of_the_functionals": {"shifts_whose_sign_they_agree_on": 2, "shifts_whose_sign_they_disagree_on": 0, "their_mean_span": "0.07 eV, or 3% of the shifts' mean size"}, "clean_face's_top_atoms'_binding_energies_in_r²SCAN_eV": ["O bonded to H and Al, 0.0 Å deep: 536.44"], "structure": {"about": "In Å, with z along the outward normal. The atoms with lines are numbered, and the rest of the species and the slab's nearest atoms follow.", "cell_ang": [[10.556, 0.0, 0.0], [-4.685, 8.773, 0.0], [0.0, 0.0, 26.0]], "atoms": ["Si1 0.00 0.00 0.00", "Cl2 1.45 0.69 1.41", "O3 -1.15 -0.64 -1.36", "Cl -1.38 -0.81 1.41", "Cl -1.03 1.94 -0.12", "Cl 1.07 -2.02 -0.19", "H -1.87 -1.10 -0.88", "Al -1.60 -0.25 -3.05", "O 1.17 0.60 -1.36", "H 1.95 0.95 -0.88", "H -0.24 -2.70 -2.12", "H 2.38 -1.30 -2.12", "H 0.04 3.15 -2.12", "H -2.64 1.71 -2.12", "H -1.22 5.24 -0.60", "H -3.68 3.92 -0.60", "N 0.02 -0.05 -3.94", "O -3.70 -2.07 -1.39", "N -2.51 1.39 -3.09", "N -0.16 -2.99 -3.10", "N -2.70 -1.49 -3.92", "N 2.58 -1.53 -3.10", "N 0.24 2.86 -3.09", "Al 1.10 1.19 -3.05", "Al 0.91 -1.71 -3.94", "O -0.68 5.22 -1.39", "O -3.96 3.46 -1.39"]}, "run_times": ["the ground state of a slab in VASP, in PBEsol and then r²SCAN and then HSE06, with its answer to a field (137 atoms): 741 s on 16 vCPUs (AMD EPYC).", "a core hole of a slab in VASP, in PBEsol and then r²SCAN and then HSE06, 3 runs (137 atoms): 453 to 525 s each on 16 vCPUs (AMD EPYC, Intel Xeon)."]}